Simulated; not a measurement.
{"conductor": "Ta2Si (CuAl2 type)", "space_group": "I4/mcm (140)", "shape": "a free-standing (110) film with both faces ending in Ta that, as cut, lies 0.75 Å above the next layer, of Si", "atoms_in_the_bare_cut's_repeat": "Ta10Si6", "nominal_thickness_nm_at_r²SCAN's_lattice": 1.16, "series": ["The (110) films of Ta2Si (CuAl2 type) with both faces ending in Ta that, as cut, lies 0.75 Å above the next layer, of Si", "Conductors' bare films of about 1.15 nm in thickness"], "about": "The ballistic conductance counts the channels that are open along the current, with the atoms at rest. It's the most that this perfect periodic structure could pass, with ideal contacts, and isn't a resistivity: a real line conducts far less once it's longer than a mean free path, and roughness can scatter its surface's states most.", "method": "Plane-wave PAW DFT in VASP, in r²SCAN, PBEsol, RPBE and PBEsol+SOC, at 450 eV, with the datasets Si and Ta_pv, about 15 Å of vacuum and no dipole correction. The structure is r²SCAN's, and in PBEsol and RPBE it's scaled evenly to that method's own bulk volume, without being relaxed again. PBEsol+SOC adds spin–orbit coupling to PBEsol's converged potential, without further self-consistency. The self-consistent run, which gives the work function, has a Gaussian smearing of 0.06 eV, and k-points that span 60 Å or more. In its fixed potential we took the bands and their slopes at 108 k-points in r²SCAN. Our own script then continued each level linearly across its cell of that mesh, found the chemical potential at 300 K, and averaged the number of open channels over the electrons' energies. The bulk's values are calculated likewise, along the same direction. The nominal thickness is that of a layer that holds the conductor's atoms at the bulk's mean volume for an atom. The excess energy is at 0 K, over as much of the bulk crystal as its atoms make, with the rest as diamond Si. That is a lower bound, as the conductor may form a richer compound before it can stand beside that element. 1 fΩ m² is 10⁻¹⁵ Ω m², and one quantum is 77.5 µS.", "structure_found_by": "It's a flat cut through the crystal. It keeps r²SCAN's bulk lattice along its plane, in the shortest repeat. PBEsol relaxed all its atoms, both as cut and from a shaken start with no symmetry. The shaken one ended no lower, to within 6 meV, so r²SCAN then relaxed the other. Longer repeats and other packings weren't searched, so it needn't be the lowest form, and a real film might reconstruct or break up. r²SCAN's relaxation has 0.1 eV of smearing, and k-points that span 40 Å or more. With those it also tried a start with parallel moments and one with mixed signs. No moment of 0.1 μB stayed that lowers the cell by 3 meV, so the final runs start with no spin.", "tests": "Our sums gave free electrons' exact conductance within 1% in one, two and three dimensions, but they can miscount at a node or a small gap, usually upwards, unless the mesh there is very fine. Several metals' bulk conductances are within about 1% of those that a second code, our DFT code, gave by another method, and CoSi's and CuAl2's within 3%. A finer mesh moved most tested bulks' by at most about 1%. In seven films, of Cu, Ru, Mo, NiAl, MoP, CoSi and NbAs, a cutoff of 600 eV, 5 Å more vacuum, denser k-points or a finer mesh for the bands moved r²SCAN's conductance by at most 1.1%, its excess energy by 0.4% and its work function by 0.03 eV (0.7%). ", "lab_check": "The conductance hasn't been checked against measurements. The work functions missed our check, on 24 clean faces of ten elements, in films of 1.5 nm or more, against Derry, Kern and Worth's recommended values (as arXiv:1902.07811 quotes them). On average r²SCAN's were 0.28 eV (5.9%) off, PBEsol's 0.20 eV (4.2%) and RPBE's 0.41 eV (8.7%), mostly too low, where our mark was 5%. Their changes between faces were 38 to 43% off, against a mark of 35%, though about 89% had the right sign.", "results": {"r²SCAN": {"ballistic_conductance_along": {"[1-1-1]": {"in_quanta_of_2e2_over_h_per_nm_of_width": 8.23, "per_area_of_the_cross_section_per_fOhm_m2": 0.548, "the_bulk's_per_fOhm_m2": 0.457, "over_the_bulk's": 1.2, "quanta_with_the_chemical_potential_shifted_by_eV": {"-0.2": 8.75, "-0.1": 9.34, "+0.1": 7.13, "+0.2": 7.76}, "conductivity_over_the_bulk's_if_all_states_had_one_lifetime": 1.0}, "[001]": {"in_quanta_of_2e2_over_h_per_nm_of_width": 10.1, "per_area_of_the_cross_section_per_fOhm_m2": 0.674, "the_bulk's_per_fOhm_m2": 0.518, "over_the_bulk's": 1.3, "quanta_with_the_chemical_potential_shifted_by_eV": {"-0.2": 9.23, "-0.1": 9.9, "+0.1": 9.73, "+0.2": 9.51}, "conductivity_over_the_bulk's_if_all_states_had_one_lifetime": 1.13}}, "density_of_states_at_the_chemical_potential_per_eV_and_atom_of_the_conductor": 0.701, "the_bulk's_density_of_states": 0.48, "work_function_eV": 4.01, "excess_energy_eV_per_atom": 0.359, "excess_energy_per_nominal_surface_J_m2": 2.09}, "PBEsol": {"lengths_scaled_by": 0.9956, "ballistic_conductance_along": {"[1-1-1]": {"in_quanta_of_2e2_over_h_per_nm_of_width": 9.52, "per_area_of_the_cross_section_per_fOhm_m2": 0.637, "the_bulk's_per_fOhm_m2": 0.442, "over_the_bulk's": 1.44, "quanta_with_the_chemical_potential_shifted_by_eV": {"-0.2": 8.15, "-0.1": 9.78, "+0.1": 8.16, "+0.2": 7.74}, "conductivity_over_the_bulk's_if_all_states_had_one_lifetime": 1.25}, "[001]": {"in_quanta_of_2e2_over_h_per_nm_of_width": 10.3, "per_area_of_the_cross_section_per_fOhm_m2": 0.692, "the_bulk's_per_fOhm_m2": 0.501, "over_the_bulk's": 1.38, "quanta_with_the_chemical_potential_shifted_by_eV": {"-0.2": 8.68, "-0.1": 9.78, "+0.1": 10.0, "+0.2": 8.93}, "conductivity_over_the_bulk's_if_all_states_had_one_lifetime": 1.17}}, "density_of_states_at_the_chemical_potential_per_eV_and_atom_of_the_conductor": 0.8, "the_bulk's_density_of_states": 0.499, "work_function_eV": 4.05, "excess_energy_eV_per_atom": 0.366, "excess_energy_per_nominal_surface_J_m2": 2.15}, "RPBE": {"lengths_scaled_by": 1.009, "ballistic_conductance_along": {"[1-1-1]": {"in_quanta_of_2e2_over_h_per_nm_of_width": 8.67, "per_area_of_the_cross_section_per_fOhm_m2": 0.572, "the_bulk's_per_fOhm_m2": 0.443, "over_the_bulk's": 1.29, "quanta_with_the_chemical_potential_shifted_by_eV": {"-0.2": 8.16, "-0.1": 9.5, "+0.1": 7.48, "+0.2": 7.71}, "conductivity_over_the_bulk's_if_all_states_had_one_lifetime": 1.1}, "[001]": {"in_quanta_of_2e2_over_h_per_nm_of_width": 10.1, "per_area_of_the_cross_section_per_fOhm_m2": 0.666, "the_bulk's_per_fOhm_m2": 0.497, "over_the_bulk's": 1.34, "quanta_with_the_chemical_potential_shifted_by_eV": {"-0.2": 8.86, "-0.1": 9.77, "+0.1": 9.81, "+0.2": 9.12}, "conductivity_over_the_bulk's_if_all_states_had_one_lifetime": 1.17}}, "density_of_states_at_the_chemical_potential_per_eV_and_atom_of_the_conductor": 0.791, "the_bulk's_density_of_states": 0.529, "work_function_eV": 3.87, "excess_energy_eV_per_atom": 0.313, "excess_energy_per_nominal_surface_J_m2": 1.79}, "PBEsol+SOC": {"lengths_scaled_by": 0.9956, "ballistic_conductance_along": {"[1-1-1]": {"in_quanta_of_2e2_over_h_per_nm_of_width": 8.45, "per_area_of_the_cross_section_per_fOhm_m2": 0.565, "the_bulk's_per_fOhm_m2": 0.295, "over_the_bulk's": 1.92, "quanta_with_the_chemical_potential_shifted_by_eV": {"-0.2": 6.76, "-0.1": 8.51, "+0.1": 6.76, "+0.2": 5.84}, "conductivity_over_the_bulk's_if_all_states_had_one_lifetime": 1.49}, "[001]": {"in_quanta_of_2e2_over_h_per_nm_of_width": 8.74, "per_area_of_the_cross_section_per_fOhm_m2": 0.584, "the_bulk's_per_fOhm_m2": 0.324, "over_the_bulk's": 1.8, "quanta_with_the_chemical_potential_shifted_by_eV": {"-0.2": 7.55, "-0.1": 8.71, "+0.1": 8.01, "+0.2": 7.21}, "conductivity_over_the_bulk's_if_all_states_had_one_lifetime": 1.35}}, "density_of_states_at_the_chemical_potential_per_eV_and_atom_of_the_conductor": 0.851, "the_bulk's_density_of_states": 0.335}}, "agreement_on_the_conductance_per_area": {"[1-1-1]": {"range_across_methods_as_percent_of_their_mean": 15, "it_is": "above the bulk's in every method"}, "[001]": {"range_across_methods_as_percent_of_their_mean": 16, "it_is": "above the bulk's in every method"}}, "inside_the_film": {"about": "In r²SCAN. The shares of the conductance along [1-1-1] weigh each state by its projections on the atoms' spheres, which favour d orbitals.", "layers": 11, "spacings_of_the_top_layers_in_the_bulk_and_here_A": [[0.754, 0.205], [0.754, 1.015], [1.428, 1.306]], "percent_of_the_conductance_by_layer_from_the_top": [["Ta", 14.5], ["Si2", 3.2], ["Ta", 7.8], ["Ta2", 15.9], ["Ta", 8.1], ["Si2", 1.0], ["Ta", 8.1], ["Ta2", 15.9], ["Ta", 7.8], ["Si2", 3.2], ["Ta", 14.5]]}, "structure_in_r²SCAN": {"repeat_A": [[5.0425, 0.0, 0.0], [-2.5071, 4.3751, 0.0]], "currents'_directions": {"[1-1-1]": [1.0, 0.0, 0.0], "[001]": [0.501, 0.865, 0.0]}, "atoms_A": [["Ta", 0.648, 5.469, 7.846], ["Si", -1.873, 5.469, 8.051], ["Si", 1.902, 3.281, 8.051], ["Ta", -0.62, 3.281, 9.066], ["Ta", -0.593, 6.188, 10.372], ["Ta", 1.889, 4.75, 10.372], ["Ta", -0.62, 3.281, 11.809], ["Si", 1.902, 3.281, 12.6], ["Si", -1.873, 5.469, 12.6], ["Ta", 0.648, 5.469, 13.391], ["Ta", 3.182, 4.001, 14.828], ["Ta", -1.886, 6.937, 14.828], ["Ta", 0.648, 5.469, 16.134], ["Si", -1.873, 5.469, 17.149], ["Si", 1.902, 3.281, 17.149], ["Ta", -0.62, 3.281, 17.354]]}, "run_times": ["r²SCAN relaxation of a bulk crystal, in VASP, 4 runs (2 to 6 atoms): 14 to 229 s each on 16 vCPUs (AMD EPYC, Intel Xeon).", "r²SCAN bands of a bulk crystal, in VASP (6 atoms): 368 s on 32 vCPUs (Intel Xeon).", "PBEsol relaxation of a bulk crystal, in VASP, 4 runs (2 to 6 atoms): 5 to 175 s each on 16 vCPUs (Intel Xeon).", "PBEsol bands of a bulk crystal, in VASP (6 atoms): 208 s on 32 vCPUs (Intel Xeon).", "RPBE relaxation of a bulk crystal, in VASP, 4 runs (2 to 6 atoms): 10 to 297 s each on 16 vCPUs (AMD EPYC, Intel Xeon).", "RPBE bands of a bulk crystal, in VASP (6 atoms): 155 s on 32 vCPUs (AMD EPYC).", "PBEsol bands with spin–orbit coupling of a bulk crystal, in VASP (6 atoms): 788 s on 32 vCPUs (Intel Xeon).", "PBEsol relaxation of a film, in VASP, 2 runs (16 atoms): 346 to 824 s each on 16 vCPUs (AMD EPYC, Intel Xeon).", "r²SCAN relaxation of a film, in VASP (16 atoms): 1,357 s on 16 vCPUs (Intel Xeon).", "r²SCAN single point of a film, in VASP, 2 runs (16 atoms): 1,440 to 2,483 s each on 16 vCPUs (AMD EPYC, Intel Xeon).", "r²SCAN bands of a film, in VASP (16 atoms): 2,140 s on 16 vCPUs (AMD EPYC).", "r²SCAN single point of a bulk crystal, in VASP, 2 runs (2 to 6 atoms): 27 to 329 s each on 16 vCPUs (AMD EPYC).", "PBEsol bands of a film, in VASP (16 atoms): 1,425 s on 16 vCPUs (Intel Xeon).", "PBEsol single point of a bulk crystal, in VASP, 2 runs (2 to 6 atoms): 9 to 186 s each on 16 vCPUs (Intel Xeon).", "RPBE bands of a film, in VASP (16 atoms): 1,061 s on 16 vCPUs (Intel Xeon).", "RPBE single point of a bulk crystal, in VASP, 2 runs (2 to 6 atoms): 9 to 182 s each on 16 vCPUs (AMD EPYC).", "PBEsol bands with spin–orbit coupling of a film, in VASP (16 atoms): 3,621 s on 16 vCPUs (Intel Xeon)."]}